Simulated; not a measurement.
{"formula": "ScAlO3", "space_group": "Pnma", "property": "surface energy and band edges", "of": {"face": "(0 0 1)", "termination": "O, with 2 O at 0.93 Å and Sc at 1.76 Å beneath it as cut"}, "method": {"name": "r²SCAN on a slab, with HSE06 for the band edges that are marked so", "program": "dft", "known_error": "In our tests on ten faces, ionisation energies were on average 0.4 eV off in HSE06 and 0.8 in r²SCAN, and up to 1.1 and 1.7 too low (MgO), and seven faces' affinities 0.3 and 0.4 eV off on average, and up to 0.9 and 1.2; the surface energy is untested."}, "notes": ["The band edges are the crystal's own, and leave out the face's states in the gap.", "The cut isn't flat, but goes round some atoms.", "The cut breaks 21.2 Al–O (1.88 to 1.91 Å) and 15.9 Sc–O (2.13 to 2.31 Å) bonds per nm², for the two new faces together.", "The slab is bare and stoichiometric. A learned potential (PET-OMat) chose its cut and starting positions, from which r²SCAN relaxed it, with its middle held. A reconstruction may have been missed.", "The remaining notes are on the crystal's structure and ground state.", "The gap in r²SCAN is typically 20 to 30% too narrow, by our tests."], "caution": "Some of these results are doubtful; see the notes after them.", "structure": {"cell": {"a": 5.223, "b": 7.211, "c": 4.928}, "sites": [["Sc", "4c", 0.0695, 0.25, 0.4783], ["Al", "4a", 0, 0, 0], ["O", "4c", 0.4555, 0.25, 0.6208], ["O", "8d", 0.1948, 0.5617, 0.6916]], "relaxed_in": "r²SCAN", "starting_structure": "a measured one from the Crystallography Open Database", "slab": {"atoms": 100, "thickness_A": 24.6, "surface_cell": {"a": 5.22, "b": 7.21, "gamma": 90.0}}}, "values": {"surface_energy_J_per_m2": 1.91, "ionisation_energy_eV": 6.68, "electron_affinity_eV": 1.49, "ionisation_energy_hse06_eV": 7.35, "electron_affinity_hse06_eV": 0.78, "gap_at_face_eV": 4.32, "filled_surface_states_above_valence_top_eV": 0.1, "empty_surface_states_below_conduction_bottom_eV": 0.77, "tensile_surface_stress_averaged_over_directions_N_per_m": 6.1, "outer_atoms_move_out_from_slab_middle_A": {"O": -1.12}}, "ground_state": {"method": "r²SCAN", "program": "dft", "energy_above_hull_meV_per_atom": 14, "magnetic_order": "none"}, "notes_on_the_results": {"notes": ["Relaxing forms new Al–O bonds of 1.93 Å in place of severed ones.", "It moves O atoms by up to 2.4 Å, so the values are of a face that has rearranged, and may no longer end as it was cut.", "Another cut of this face gives 1.93 J/m²."]}, "run_times": {"this_property": ["The learned potential PET-OMat, screening and relaxations of candidate slabs, 4 runs: from 67 s (at most 128 atoms, 1 face) to 8.6 min (at most 128 atoms, 14 faces) on 16 vCPUs, summing to 16 min.", "r²SCAN relaxation in a fixed cell, 8 runs (cell with vacuum): from 58 s (40 atoms, 12 k-points, 4 steps) to 9.5 min (100 atoms, 12 k-points, 10 steps) on 16 vCPUs, summing to 32 min.", "r²SCAN single point, 8 runs (cell with vacuum): from 22 s (100 atoms, 4 k-points) to 2.0 min (100 atoms, 6 k-points) on 16 vCPUs, summing to 7.8 min.", "r²SCAN single point, 7 runs: from 4 s (20 atoms, 75 k-points) to 34 s (60 atoms, 6 k-points, cell with vacuum) on 4 vCPUs (AMD EPYC), summing to 2.0 min.", "r²SCAN single point with band energies, 4 runs (cell with vacuum): from 56 s (60 atoms, 15 k-points, bands at 22 k-points) to 4.8 min (100 atoms, 12 k-points, bands at 22 k-points) on 16 vCPUs, summing to 12 min.", "r²SCAN single point with band energies, 2 runs (20 atoms, bands at 1 k-point): 5 s (36 k-points) and 5 s (54 k-points) on 4 vCPUs (AMD EPYC).", "HSE06 single point with band energies (20 atoms, 36 k-points, bands at 4 k-points): 62 s on 16 vCPUs (Intel Xeon).", "HSE06 single point (100 atoms, 4 k-points, cell with vacuum): 14 min on 32 vCPUs (AMD EPYC).", "HSE06 single point, 3 runs (6 k-points, cell with vacuum): from 2.8 min (40 atoms) to 6.3 min (60 atoms) on 16 vCPUs, summing to 12 min.", "Together these used 30 vCPU-hours.", "These runs were for 4 cuts of its faces together."]}}